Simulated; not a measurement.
{"formula": "TaAl3", "space_group": "I4/mmm", "property": "core-level binding energy in X-ray photoemission", "of": {"line": "Al 2p3/2"}, "method": {"name": "HSE06 without the valence electrons' spin–orbit coupling, with a core electron lifted to the Fermi level on one atom in a supercell of 36 atoms, and the valence electrons relaxed (ΔSCF)", "program": "dft", "known_error": "In our tests without moments, this calculation in HSE06 missed 25 measured lines of B to Ti by 0.45 eV on average, mostly on the low side."}, "notes": ["The sites of Al are numbered as the structure lists them, and a value without a site is the mean over its atoms.", "The energies are the calculation's own, with no measured line to set their scale. In the supercell, the DFT code's search for a lower state of the electrons was off. Satellites, vibrations and surfaces are left out."], "values": {"binding_energy_from_the_fermi_level_eV": 72.75, "binding_energy_from_the_fermi_level_by_site_eV": {"Al1": 72.86, "Al2": 72.7}, "counted_from": "the Fermi level"}, "structure": {"cell": {"a": 3.836, "c": 8.505}, "sites": [["Ta", "2a", 0, 0, 0], ["Al", "2b", 0, 0, 0.5], ["Al", "4d", 0, 0.5, 0.25]], "relaxed_in": "r²SCAN", "starting_structure": "a measured one from the Crystallography Open Database"}, "ground_state": {"method": "r²SCAN", "program": "dft", "energy_above_hull_meV_per_atom": 0, "magnetic_order": "none"}, "notes_on_the_results": {"notes": ["The same calculation in plain r²SCAN gives a mean of 74.25 eV. Part of that difference is the core's own, and alike in all of the element's crystals."]}, "run_times": {"this_property": ["HSE06 single point (4 atoms, 432 k-points): 18 s on 16 vCPUs (AMD EPYC).", "HSE06 ΔSCF core-level binding energy from a ground state and a spin-polarised core-hole run, 2 runs (36 atoms, 45 k-points): 8.4 to 12 min each on 16 vCPUs (AMD EPYC).", "r²SCAN single point (4 atoms, 405 k-points): 7 s on 4 vCPUs (AMD EPYC).", "r²SCAN ΔSCF core-level binding energy from a ground state and a spin-polarised core-hole run, 2 runs (36 atoms, 45 k-points): 18 to 42 s each on 16 vCPUs (AMD EPYC).", "Together these used 5.8 vCPU-hours."]}}